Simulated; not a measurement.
{"formula": "Rb2MoCl2F4", "space_group": "C2/m", "property": "Bader charges", "method": {"name": "r²SCAN+U (U = 2.7 eV on Mo), with Bader's analysis of the density", "program": "our DFT code", "known_error": "In our tests on over 100 crystals, our DFT code's and VASP's mean charges of an element differed by 0.01 e in the median, and by about 0.3 e at most, in perchlorates, where our DFT code's match a calculation with all the electrons."}, "notes": ["A Bader charge is not an oxidation state: in a salt it's usually smaller, and in an alloy it also counts how the atoms share the space.", "Our own script averages the atoms' charges, and gives any maximum of the density on a bond between two like atoms of a non-metal or metalloid to those atoms.", "The remaining notes are on the crystal's structure and ground state.", "The gap in r²SCAN+U may be too narrow, but a U on Mo or W can also open a gap in a crystal that is really a metal.", "r²SCAN+U can choose the wrong magnetic order, or give one to a crystal that really has none."], "caution": "The crystal's structure or ground state is in some doubt; see the notes after the results.", "structure": {"cell": {"a": 12.188, "b": 6.234, "c": 5.16, "beta": 93.24}, "sites": [["Rb", "4i", 0.3597, 0, 0.3432], ["Mo", "2a", 0, 0, 0], ["Cl", "4i", 0.1828, 0, 0.8226], ["F", "8j", 0.0487, 0.2255, 0.2389]], "relaxed_in": "r²SCAN+U (U = 2.7 eV on Mo)", "starting_structure": "a calculated one, made by putting other elements into a structure from the Materials Project or the Crystallography Open Database and relaxing it with the learned potential PET-OMat"}, "values": {"mean_charges_e": {"Rb": 0.9, "Mo": 2.47, "Cl": -0.69, "F": -0.72}, "mean_basin_volumes_Å3": {"Rb": 26.8, "Mo": 11.1, "Cl": 31.9, "F": 16.8}}, "ground_state": {"method": "r²SCAN+U", "program": "our DFT code", "energy_above_hull_meV_per_atom": 0, "magnetic_order": "antiferromagnetic", "kind_of_order_is_decided_in_this_method": false}, "notes_on_the_results": {"notes": ["The remaining notes are on the crystal's structure and ground state.", "The magnetic order is undecided, since the lowest states are too close to rank with confidence.", "The gap depends on the order: in r²SCAN+U and on the same k-points, another state, with a net moment of 2.0 μB per formula unit, has a gap that is 0.12 eV narrower."]}, "run_times": {"this_property": ["Our DFT code, r²SCAN+U single point with Bader charges (18 atoms, 96 k-points, spin-polarised): 24 s on 16 vCPUs (Intel Xeon)."]}}